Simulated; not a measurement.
{"material": "amorphous Zr₅₅Zn₄₀Co₅", "nominal_atomic_percent": {"Co": 5.0, "Zn": 40.0, "Zr": 55.0}, "how_its_cells_were_made": "The learned potential PET-OMat-S 1.0 cooled 6 melts of about 100 atoms (starting temperature 1700 to 1900 K) at 13 to 15 K/ps, with its pressure corrected to DFT's, to 45% of their starting temperature, and then to 300 K in a few ps. VASP, in r²SCAN at one k-point, with collinear spin from a ferromagnetic start, then relaxed each glass's atoms and volume at 0 K. So fast a quench leaves more disorder than a real glass has, and the composition may really crystallise or unmix.", "cell": "Number 6 of 6. One cell's values scatter about the glass's.", "atoms_in_the_cell": {"Co": 6, "Zn": 40, "Zr": 55}, "structure": {"method": "A learned potential's quench, relaxed in r²SCAN by VASP.", "cubic_cell_side_angstrom": 12.383, "positions_angstrom": {"Co": [[9.11, 0.1, 10.27], [11.86, 10.2, 0.22], [11.13, 5.74, 0.7], [8.0, 9.22, 1.86], [7.54, 9.71, 5.66], [10.74, 7.39, 6.09]], "Zn": [[3.91, 7.16, 12.28], [9.78, 1.05, 2.34], [3.89, 9.25, 1.7], [4.16, 5.56, 8.36], [2.84, 0.65, 5.6], [0.16, 3.59, 8.54], [1.57, 8.81, 11.97], [1.34, 6.88, 4.08], [1.32, 6.66, 10.48], [5.33, 10.94, 5.47], [1.17, 1.86, 10.16], [3.79, 9.98, 11.79], [4.3, 11.01, 9.61], [1.69, 2.91, 5.2], [6.27, 5.35, 6.63], [2.27, 0.3, 8.25], [4.77, 2.94, 6.01], [0.8, 8.93, 9.34], [9.76, 5.12, 10.88], [5.94, 1.04, 4.64], [8.37, 2.84, 3.46], [12.35, 3.57, 1.68], [0.2, 10.86, 7.76], [8.64, 0.58, 0.24], [10.62, 8.28, 1.68], [5.98, 7.4, 5.13], [1.67, 4.46, 3.24], [7.07, 4.39, 1.16], [5.1, 2.73, 11.72], [6.18, 6.93, 8.71], [5.91, 9.36, 3.53], [3.92, 7.71, 6.81], [0.83, 8.64, 2.21], [11.62, 8.63, 4.14], [10.81, 8.89, 8.36], [7.95, 1.68, 8.69], [10.27, 0.04, 7.94], [8.65, 5.36, 2.86], [3.72, 1.43, 10.04], [1.71, 5.79, 8.18]], "Zr": [[0.64, 1.05, 3.24], [8.65, 8.07, 3.89], [0.89, 10.89, 4.77], [7.5, 2.76, 6.09], [9.29, 5.33, 5.63], [11.29, 5.97, 3.18], [8.19, 4.75, 8.6], [0.09, 4.95, 6.01], [3.15, 9.09, 4.4], [8.72, 7.69, 9.95], [6.24, 8.83, 11.14], [3.5, 8.11, 9.54], [7.83, 2.99, 11.2], [6.28, 10.88, 1.09], [0.75, 8.05, 6.62], [3.79, 2.53, 3.43], [4.02, 0.27, 0.23], [1.66, 11.44, 10.63], [10.64, 1.99, 10.12], [3.95, 6.79, 3.13], [11.74, 0.71, 0.22], [11.34, 7.74, 11.43], [5.82, 9.54, 7.79], [1.32, 6.06, 0.9], [7.77, 12.09, 6.67], [11.16, 10.98, 10.29], [6.46, 0.17, 10.76], [11.16, 6.14, 8.46], [0.16, 1.17, 6.7], [8.65, 6.77, 0.4], [6.08, 5.6, 11.12], [5.08, 0.49, 7.58], [6.39, 1.61, 1.79], [6.12, 4.6, 3.85], [9.11, 10.08, 12.2], [10.22, 10.24, 5.95], [11.11, 3.14, 4.23], [2.92, 10.34, 7.1], [6.22, 7.26, 1.65], [10.91, 10.9, 2.52], [5.6, 3.31, 8.9], [10.2, 2.92, 7.2], [3.03, 4.47, 10.69], [2.73, 3.0, 7.81], [10.06, 0.65, 4.96], [8.29, 10.52, 9.1], [8.46, 7.84, 7.05], [3.29, 5.31, 5.57], [7.87, 11.38, 3.61], [9.79, 3.46, 0.93], [12.33, 4.25, 11.25], [4.08, 11.89, 3.22], [1.6, 11.21, 1.42], [2.08, 2.35, 0.5], [4.24, 4.52, 1.21]]}}, "density": {"method": "The volume that VASP's r²SCAN gave after the learned potential's quench.", "known_error": "Against 31 measured amorphous metals it was 3% high on average, and its root-mean-square error in a change was 9%.", "g_per_cm3": 6.98}}